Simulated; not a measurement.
{"formula": "CH4N2S", "space_group": "Pmc2_1", "property": "refractive index and optical absorption", "method": {"name": "r²SCAN+rVV10 by independent particles, moved to HSE06's gap, without excitons, local fields, phonons or spin–orbit coupling", "program": "dft", "known_error": "In our tests on three crystals of molecules or rare-gas atoms the refractive index was 6 to 9% too high, partly because their relaxed cells are denser than the measured ones."}, "notes": ["Local fields, which are strong in a molecule or a molecular ion, would lower the index most along its bonds, and can halve the birefringence.", "The onsets rest on HSE06's gap, which is too narrow in such crystals, and leave out excitons, which lower a real edge and so take back much of that error, or reverse it. In our two tests, that gap lay 0.3 and 0.4 eV above the measured edge of absorption.", "Coordinates of k are in the reciprocal axes of the conventional cell.", "The remaining notes are on the crystal's structure and ground state.", "In a crystal of molecules, the gap in r²SCAN+rVV10 was typically 35 to 45% narrower than by G₀W₀ in our tests."], "structure": {"cell": {"a": 8.443, "b": 5.493, "c": 7.223}, "sites": [["C", "2a", 0, 0.023, 0], ["C", "2b", 0.5, 0.3729, 0.1687], ["H", "4c", 0.1335, 0.279, 0.4518], ["H", "4c", 0.2412, -0.0138, 0.998], ["H", "4c", 0.2595, 0.4108, 0.173], ["H", "4c", 0.3667, 0.3669, 0.7961], ["N", "4c", 0.1351, 0.099, 0.482], ["N", "4c", 0.3644, 0.4752, 0.2223], ["S", "2a", 0, 0.3285, 0.0478], ["S", "2b", 0.5, 0.1163, 0.0338]], "relaxed_in": "r²SCAN+rVV10", "starting_structure": "a calculated one from the Materials Project"}, "values": {"refractive_index_at_long_wavelengths": 1.8, "electronic_permittivity": 3.23, "refractive_index_at_589_nm": 1.84, "refractive_index_at_589_nm_by_polarisation": {"along a": 1.89, "along b": 1.92, "along c": 1.69}, "birefringence_at_long_wavelengths": 0.204, "birefringence_at_589_nm": 0.227, "abbe_number": 26, "onset_of_direct_absorption_at_1_per_μm_eV": 4.6, "onset_above_band_gap_eV": 0.13, "onset_of_direct_absorption_at_10_per_μm_eV": 4.91, "direct_absorption_at_589_nm_per_μm": 0, "efficiency_of_an_ideal_solar_cell_0.5_μm_thick_by_direct_absorption_percent": 0.0}, "ground_state": {"method": "r²SCAN+rVV10", "program": "dft", "energy_above_hull_meV_per_atom": 19, "magnetic_order": "none"}, "notes_on_the_results": {"notes": ["Every transition is moved up by 0.81 eV, which makes the least direct gap 4.48 eV, as in HSE06. That is also its band gap, to within 0.02 eV.", "The transition across r²SCAN+rVV10's least direct gap, at the zone-boundary point k = (0, 0.5, 0), is weak: its Kane energy 2|p|²/m is 0.05 eV, as a mean over polarisations (0.00 along a, 0.00 along b and 0.14 along c). The first transition at that point whose mean Kane energy is 1 eV or more lies 0.30 eV higher.", "Some polarisation reaches 1 per μm at 4.55 eV, and at 5.03 eV all of them do, a spread of 0.48 eV. By axis, it is first reached at 5.03 eV along a, 4.55 eV along b and 4.83 eV along c.", "Up to 11 eV, the mean ε₂, smoothed by 0.1 eV, has peaks of 4.3 at 5.7 eV, 3.4 at 6.8 eV, 2.8 at 8.5 eV and 3.8 at 10.7 eV."]}, "run_times": {"this_property": ["HSE06 single point with band energies (32 atoms, 16 k-points, bands at 1 k-point): 17 s on 16 vCPUs (AMD EPYC).", "r²SCAN+rVV10 single point with independent-particle optics (32 atoms, 48 k-points, 24-point k-mesh for the optics, 128 bands, k·p interpolation between the k-points): 60 s on 4 vCPUs (AMD EPYC).", "r²SCAN+rVV10 single point with independent-particle optics (32 atoms, 48 k-points, 1 k-point for the optics, 50 empty bands): 35 s on 4 vCPUs (AMD EPYC).", "Together these used 11 vCPU-minutes."]}}